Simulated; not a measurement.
{"formula": "Ni2Pd6Zn", "space_group": "Fmmm", "property": "Bader charges", "method": {"name": "r²SCAN, with Bader's analysis of the density", "program": "our DFT code", "known_error": "In our tests on over 100 crystals, our DFT code's and VASP's mean charges of an element differed by 0.01 e in the median, and by about 0.3 e at most, in perchlorates, where our DFT code's match a calculation with all the electrons."}, "notes": ["A Bader charge is not an oxidation state: in a salt it's usually smaller, and in an alloy it also counts how the atoms share the space.", "Our own script averages the atoms' charges, and gives any maximum of the density on a bond between two like atoms of a non-metal or metalloid to those atoms.", "Electrons between the atoms, as in an electride, count as an atom's unless the density has a maximum there.", "The remaining notes are on the crystal's structure and ground state.", "r²SCAN can give a metal moments that are too large, or that the real one lacks, and can choose the wrong order."], "values": {"mean_charges_e": {"Ni": 0.31, "Pd": -0.2, "Zn": 0.55}, "mean_basin_volumes_Å3": {"Ni": 10.8, "Pd": 15.4, "Zn": 10.4}}, "structure": {"cell": {"a": 3.914, "b": 10.796, "c": 11.789}, "sites": [["Ni", "8i", 0, 0, 0.3314], ["Pd", "8h", 0, 0.3433, 0], ["Pd", "16m", 0, 0.1568, 0.1672], ["Zn", "4a", 0, 0, 0]], "relaxed_in": "r²SCAN", "starting_structure": "a calculated one from the Alexandria database"}, "ground_state": {"method": "r²SCAN", "program": "our DFT code", "energy_above_hull_meV_per_atom": 21, "magnetic_order": "ferromagnetic"}, "run_times": {"this_property": ["Our DFT code, r²SCAN single point with Bader charges (9 atoms, 900 k-points, spin-polarised): 72 s on 16 vCPUs (AMD EPYC)."]}}